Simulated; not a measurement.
{"formula": "SnSiF6", "space_group": "Fm-3m", "property": "phonon spectrum", "method": {"name": "harmonic phonons by finite displacements in r²SCAN", "program": "Our DFT code for the forces and phonopy 4.13 for the interpolation, with our own scripts for the force constants and sums", "known_error": "In our tests of r²SCAN, 11 of 136 crystals with a measured structure had an imaginary mode, and in 7 crystals whose lowest mode was at 20i to 73i cm⁻¹, VASP's lay within 9 cm⁻¹ of it."}, "notes": ["The force constants are from frozen waves at 8 distinct wavevectors, on a superlattice that is at least 23 Å across.", "The LO–TO splitting is from Born charges and ε∞ found by perturbation theory in our DFT code with r²SCAN.", "The optical frequencies at Γ are without the shift of the longitudinal modes.", "The zone's boundary is listed only where a wave doubles the cell.", "The dispersion's lines are in the reciprocal axes of the conventional cell, and run from Γ up to the wave that doubles the primitive cell. A point with * is interpolated, which is least sure for the lowest branches, and can make a real mode imaginary. At ζ = 0 the longitudinal modes have their shift for that direction.", "A negative frequency is an imaginary one.", "The values leave out spin–orbit coupling.", "The remaining notes are on the crystal's structure and ground state.", "The gap of a halide in r²SCAN is typically 25 to 35% too narrow, by our tests."], "caution": "Some of these results are doubtful; see the notes after them.", "structure": {"cell": {"a": 8.188}, "sites": [["Sn", "4a", 0, 0, 0], ["Si", "4b", 0.5, 0.5, 0.5], ["F", "24e", 0.293, 0, 0]], "relaxed_in": "r²SCAN", "starting_structure": "a calculated one from the Alexandria database"}, "values": {"has_imaginary_modes": true, "most_imaginary_frequency_cm-1": -70, "most_imaginary_at": "X", "highest_frequency_cm-1": 804, "optical_frequencies_at_gamma_cm-1": [-48, -48, -48, 101, 101, 101, 233, 233, 233, 366, 366, 366, 456, 456, 460, 460, 460, 656, 656, 656, 682], "highest_longitudinal_frequency_at_gamma_cm-1": 803, "frequencies_at_zone_boundary_cm-1": {"X": [-70, -48, -28, -28, -17, -17, 84, 84, 85, 233, 233, 235, 362, 362, 368, 456, 468, 468, 480, 550, 661, 661, 672, 673], "L": [-53, -53, -40, 90, 90, 93, 93, 138, 143, 232, 236, 236, 364, 364, 365, 398, 398, 468, 468, 480, 667, 682, 682, 804]}, "dispersion_cm-1": {"(ζ, 0, 0)": {"ζ = 0": [-48, -48, -48, 0, 0, 0, 101, 101, 196, 233, 233, 233, 366, 366, 366, 456, 456, 460, 460, 460, 656, 656, 682, 803], "ζ = 1/4*": [-49, -49, -49, 15, 15, 60, 100, 100, 184, 233, 233, 233, 365, 365, 367, 442, 455, 462, 462, 470, 658, 658, 680, 800], "ζ = 1/2": [-48, -47, -47, 18, 18, 87, 94, 94, 145, 233, 233, 234, 364, 364, 367, 456, 456, 464, 464, 477, 658, 658, 676, 769], "ζ = 3/4*": [-48, -40, -40, 13, 13, 24, 86, 86, 103, 233, 233, 235, 363, 363, 368, 456, 466, 466, 480, 507, 659, 659, 673, 713], "ζ = 1": [-70, -48, -28, -28, -17, -17, 84, 84, 85, 233, 233, 235, 362, 362, 368, 456, 468, 468, 480, 550, 661, 661, 672, 673]}, "(ζ, ζ, 0)": {"ζ = 0": [-48, -48, -48, 0, 0, 0, 101, 101, 196, 233, 233, 233, 366, 366, 366, 456, 456, 460, 460, 460, 656, 656, 682, 803], "ζ = 1/4*": [-52, -49, -46, 20, 53, 70, 100, 101, 182, 233, 233, 234, 365, 365, 366, 424, 449, 464, 466, 469, 659, 667, 677, 801], "ζ = 1/2": [-59, -50, -38, 23, 83, 89, 97, 111, 142, 232, 234, 235, 364, 364, 364, 398, 460, 468, 469, 476, 662, 670, 682, 779], "ζ = 3/4*": [-66, -51, -25, 12, 58, 75, 84, 87, 110, 232, 234, 235, 363, 363, 366, 424, 471, 472, 476, 501, 669, 669, 673, 724], "ζ = 1": [-70, -48, -28, -28, -17, -17, 84, 84, 85, 233, 233, 235, 362, 362, 368, 456, 468, 468, 480, 550, 661, 661, 672, 673]}, "(ζ, ζ, ζ)": {"ζ = 0": [-48, -48, -48, 0, 0, 0, 101, 101, 196, 233, 233, 233, 366, 366, 366, 456, 456, 460, 460, 460, 656, 656, 682, 803], "ζ = 1/8*": [-49, -49, -47, 30, 30, 41, 101, 101, 192, 233, 233, 233, 366, 366, 366, 443, 443, 463, 465, 465, 660, 660, 680, 803], "ζ = 1/4": [-51, -51, -44, 56, 56, 78, 101, 101, 181, 232, 234, 234, 365, 365, 365, 423, 423, 467, 467, 470, 670, 670, 675, 804], "ζ = 3/8*": [-53, -53, -41, 77, 77, 98, 98, 110, 165, 232, 235, 235, 364, 364, 365, 405, 405, 468, 468, 477, 670, 678, 678, 804], "ζ = 1/2": [-53, -53, -40, 90, 90, 93, 93, 138, 143, 232, 236, 236, 364, 364, 365, 398, 398, 468, 468, 480, 667, 682, 682, 804]}}, "density_of_states": {"bin_width_cm-1": 50, "percent_of_modes": [5, 13, 5, 1, 12, 0, 0, 13, 5, 15, 1, 0, 0, 13, 1, 2, 0], "percent_imaginary": 13.2}, "mean_frequency_cm-1": null, "zero_point_energy_meV_per_atom": null, "vibrational_entropy_J_per_K_mol_atoms": null, "isochoric_heat_capacity_J_per_K_mol_atoms": null}, "ground_state": {"method": "r²SCAN", "program": "our DFT code", "energy_above_hull_meV_per_atom": 58, "magnetic_order": "none"}, "notes_on_the_results": {"notes": ["There are imaginary modes at 8 of the 8 wavevectors that were calculated. The lowest calculated mode is 70i cm⁻¹ at X. It has 87% of its kinetic energy on F and 13% on Si, and moves the atoms mostly along the wavevector. F moves furthest. So the crystal would distort at 0 K, unless zero-point motion prevents it. Heat can make such a structure stable, which harmonic phonons can't show.", "The sums over the modes don't count as values, since they need every mode to be real. With every imaginary mode, which is 13.2% of all, taken as a real one of the same size, the sums over the zone give a mean frequency of 313 cm⁻¹, a zero-point energy of 58.2 meV per atom, and at 298 K an entropy of 28.1 and a heat capacity of 19.7 J/(K·mol of atoms). The lowest gap in the spectrum runs from 196 to 232 cm⁻¹.", "The remaining notes are on the crystal's structure and ground state.", "The crystal lies 58 meV per atom above another structure of this formula, one built by analogy with a form of SnGeF₆, in space group C2/c."]}, "run_times": {"this_property": ["Our DFT code, r²SCAN single point, 32 runs: from 5 s (8 atoms, 4×4×4 k-mesh) to 30 s (32 atoms, 16 k-points) on 4 vCPUs (AMD EPYC), summing to 11 min.", "Our DFT code, r²SCAN DFPT permittivity and Born charges with their ground state (8 atoms, 4×4×4 k-mesh, further k-points of its own for the field's response): 12 s on 4 vCPUs (AMD EPYC).", "phonopy, phonon spectrum and thermal properties from given force constants (8 atoms): 2 s on 4 vCPUs (Intel Xeon).", "phonopy, phonon density of states from given force constants (8 atoms): 2 s on 4 vCPUs (Intel Xeon).", "phonopy, phonon dispersion from given force constants (8 atoms): 1 s on 4 vCPUs (Intel Xeon).", "Together these used 47 vCPU-minutes."]}}